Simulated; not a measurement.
{"formula": "Sr2PtAu3", "space_group": "Pmm2", "property": "relaxed structure and formation energy", "method": {"name": "r²SCAN", "program": "our DFT code", "known_error": "On alloys and other crystals with few anions or none in our tests, it missed measured formation enthalpies by 0.05 eV per atom and volumes by 1.5% on average. Its competing phases and elements may have used any of our builds. Put on one zero, their energies agreed within 0.13 meV per atom in nine of ten, but about one magnetic run in fifty ended in another state."}, "notes": ["A learned potential took the relaxation's first steps, and DFT finished it. No distortion of lower symmetry was looked for, except any that an order of spins or orbitals brings, so the crystal may be unstable against one.", "The values with spin–orbit coupling rest on a further run, with no atom moved. All the others leave it out. In our tests on six compounds, our DFT code and VASP differed by 0.01 eV per atom on average in the coupling's effect on the formation energy.", "The hull is built from a list of measured and predicted phases of these elements, in the same method. Most of those were relaxed by a learned potential and then loosely by DFT, which in a few left the potential's cell as it was.", "In our tests the cohesive energies of 22 transition metals missed by 0.4 eV per atom on average, and a compound carries its elements' errors in proportion.", "The states at the Fermi level are averaged over about 0.1 eV.", "A label such as Sr1 counts that element's sites, in the structure's order.", "The formation energy is relative to fcc Sr (ferromagnetic in r²SCAN, unlike the real metal; the moments lower that metal by about 8 meV per Sr atom), fcc Pt and fcc Au.", "Our list of phases has no other structure of this formula, so none was compared."], "values": {"formation_energy_eV_per_atom": -0.768, "energy_above_hull_meV_per_atom": 63, "cohesive_energy_eV_per_atom": 4.02, "band_gap_eV": 0.0, "states_at_fermi_level_per_eV_per_atom": 0.33, "unenhanced_sommerfeld_coefficient_mJ_per_K2_per_mol_of_atoms": 0.78, "density_g_per_cm3": 10.62, "volume_Å3_per_atom": 25.06, "magnetic_order": "none", "formation_energy_with_spin_orbit_eV_per_atom": -0.749, "band_gap_with_spin_orbit_eV": 0.0, "states_at_fermi_level_with_spin_orbit_per_eV_per_atom": 0.34, "dimensions_of_bonding": 3, "is_polar": true, "nearest_neighbours_Å": {"Pt–Au": 2.66, "Au–Au": 2.72, "Sr–Au": 3.26, "Sr–Pt": 3.26}, "neighbours": {"Sr1": "2 Pt at 3.26 Å and 10 Au (4 at 3.31, 4 at 3.39 and 2 at 3.51 Å)", "Sr2": "8 Au (2 at 3.26, 4 at 3.36 and 2 at 3.45 Å) and 4 Pt at 3.31 Å", "Pt": "3 Au at 2.66 Å and 6 Sr (2 at 3.26 and 4 at 3.31 Å)", "Au1": "1 Pt at 2.66 Å, 2 Au at 2.73 Å and 6 Sr (4 at 3.36 and 2 at 3.51 Å)", "Au2": "2 Pt at 2.66 Å, 1 Au at 2.72 Å and 6 Sr (2 at 3.26 and 4 at 3.31 Å)", "Au3": "3 Au (1 at 2.72 and 2 at 2.73 Å) and 6 Sr (4 at 3.39 and 2 at 3.45 Å)"}, "shortest_distances_of_other_pairs_Å": {"Sr–Sr": 3.99, "Pt–Pt": 3.99}, "lowest_mixture_of_other_formulas": [{"formula": "SrAu2", "space_group": "Imma", "share_of_atoms": 0.75, "formation_energy_eV_per_atom": -0.793, "structure_is_from": "the Materials Project"}, {"formula": "SrPt2", "space_group": "Fd-3m", "share_of_atoms": 0.25, "formation_energy_eV_per_atom": -0.946, "structure_is_from": "the Materials Project"}], "energy_above_that_mixture_meV_per_atom": 63}, "structure": {"cell": {"a": 3.991, "b": 4.641, "c": 8.119}, "sites": [["Sr", "1a", 0, 0, 0], ["Sr", "1b", 0, 0.5, 0.4743], ["Pt", "1c", 0.5, 0, 0.3174], ["Au", "1c", 0.5, 0, 0.6447], ["Au", "1d", 0.5, 0.5, 0.1565], ["Au", "1d", 0.5, 0.5, 0.8209]], "relaxed_in": "r²SCAN", "before_relaxation": {"source": "a calculated one from the Alexandria database", "space_group": "Pmm2", "cell": {"a": 4.022, "b": 4.686, "c": 8.209}, "sites": [["Sr", "1a", 0, 0, 0], ["Sr", "1b", 0, 0.5, 0.4725], ["Pt", "1c", 0.5, 0, 0.3163], ["Au", "1c", 0.5, 0, 0.6436], ["Au", "1d", 0.5, 0.5, 0.1553], ["Au", "1d", 0.5, 0.5, 0.82]]}}, "notes_on_the_results": {"notes": ["No lower state came from starting with parallel or opposed spins."]}, "run_times": {"relaxation_and_ground_state": ["The learned potential PET-MAD, first guess at the structure, which DFT may not use (6 atoms): 13 s on 4 vCPUs (AMD EPYC).", "Our DFT code, r²SCAN single point, 13 runs: from 14 s (6 atoms, 240 k-points, light settings) to 80 s (12 atoms, 120 k-points, spin-polarised, light settings) on 4 vCPUs (Intel Xeon), summing to 8.2 min.", "Our DFT code, r²SCAN relaxation (6 atoms, 252 k-points, 5 steps): 32 s on 4 vCPUs (Intel Xeon).", "Our DFT code, r²SCAN relaxation (6 atoms, 576 k-points, 5 steps): 30 s on 16 vCPUs (Intel Xeon).", "Our DFT code, r²SCAN single point with band energies (6 atoms, 280 k-points, bands at 270 k-points): 15 s on 16 vCPUs (Intel Xeon).", "Our DFT code, r²SCAN single point with density of states (6 atoms, 120 k-points, 960-point k-mesh for the density of states): 42 s on 4 vCPUs (Intel Xeon).", "Our DFT code, r²SCAN+SOC single point with density of states (6 atoms, 120 k-points, 960-point k-mesh for the density of states): 27 s on 16 vCPUs (Intel Xeon).", "Together these used 58 vCPU-minutes."]}}